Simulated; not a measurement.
{"formula": "CrPt3", "space_group": "Pm-3m", "property": "altermagnetism and spin splitting", "method": {"name": "r²SCAN", "program": "dft", "known_error": "Its classing of a given order agreed with a second analysis for all 137 antiferromagnets in our tests, so it is as sure as the calculated order and structure."}, "notes": ["The values leave out spin–orbit coupling.", "The remaining notes are on the crystal's structure and ground state.", "A non-collinear magnetic order, of which none was calculated, may be lower.", "r²SCAN can give a metal moments that are too large, or that the real one lacks, and can choose the wrong order."], "caution": "The crystal's structure or ground state is in some doubt; see the notes after the results.", "values": {"is_altermagnet": false, "largest_spin_moment_within_a_sphere_μB": 3.14}, "measured": ["Measured: ordered moment 2.33 μB (Cu3Au type, for Cr, 300 K, atomically ordered).", "Measured: ordered moment 2.33 μB (L1_2, for Cr, chemically ordered).", "Measured: ordered moment 2.22 μB (for Cr, 300 K, ordered alloy)."], "structure": {"cell": {"a": 3.9}, "sites": [["Cr", "1a", 0, 0, 0], ["Pt", "3c", 0, 0.5, 0.5]], "relaxed_in": "r²SCAN", "starting_structure": "a measured one from the Crystallography Open Database"}, "ground_state": {"method": "r²SCAN", "program": "dft", "energy_above_hull_meV_per_atom": 0, "magnetic_order": "antiferromagnetic", "kind_of_order_is_decided_in_this_method": false}, "notes_on_the_results": {"notes": ["In the calculated order, spins are opposed in 1/6 of the Cr–Cr pairs at 3.90 Å and in 1/3 at 5.51 Å. The real crystal's pattern can be another.", "It isn't an altermagnet, since a translation takes one spin's atoms to the other's, which makes the two spins' bands the same at every k-point. None of the orders that were searched is one.", "The remaining notes are on the crystal's structure and ground state.", "Learned potentials relaxed some other structures of this formula and put them higher, and DFT didn't calculate them, so one may still be lower.", "The magnetic order is undecided, since the lowest states are too close to rank with confidence.", "In its magnetic order, a distortion strains the crystal by up to 0.5% and shifts atoms by up to 0.04 Å, which is averaged out in the structure that is given."]}}